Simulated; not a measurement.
{"material": "amorphous SiO₂/largely crystalline HfO₂ with an oxide layer of 75% Ta and 25% Pm", "family": "dipole layers between amorphous silica and largely crystalline hafnia", "design": {"dopant": "Pm", "codopant": "Ta", "share": 75}, "added_cations_1e14_per_cm2": {"Pm": 1.81, "Ta": 5.44}, "method": "Learned potentials made this structure. NEP89 quenched the two films, and PET-MAD relaxed them, and then, with every mass set to 25 u, melted the middle of the stack at 5000 K, held it at 3200 K for 4.5 ps, cooled it to 1400 K in 9 ps and then to 100 K, and relaxed it. r²SCAN in our DFT code at 500 eV (PAW, Γ point, dipole correction) then relaxed it for up to 12 steps, towards 0.12 eV/Å. Atoms tagged 0 stayed where the potentials put them, and those tagged 2 moved as one body. The undoped stacks' and crystalline oxides' values were calculated beforehand in our DFT code, with the same PAW files. A threshold shift is the vacuum step of a blank, which is the same stack with a layer of HfO₂, less this stack's. The learned potential is poor for open 4f shells, so it melted La in place of Pm, and only the DFT relaxation tells the two apart. There Pm is trivalent, with its 4f electrons held in the core, so their levels are left out of the gap.", "check_against_measurements": "This method missed its check: for six elements, differences between mean shifts were 0.32 V off, where 0.25 was allowed and predicting no change gives 0.44. That supports a large change's direction, and not its size. The other quantities are unchecked. No measured shift was compared for Pm.", "limits": "There is no silicon channel, gate metal or fixed charge, and the layer was put at the interface by hand. The potentials have no explicit long-range electrostatics. PET-MAD's energies favour large dipoles more than r²SCAN's do, so it probably exaggerates differences between layers. The slab's free faces can set its gap. The melt's height is fixed by an assumed volume for each oxide, which the added thickness mostly repeats.", "note": "This is one small glass. Its step scatters from glass to glass by 0.6 to 1.2 V, depending on the layer, so only the mean of many is a prediction. A state's shares are as our DFT code divides it among the atoms, and another division would give other shares.", "caution": "Some of these results are doubtful; see the notes after them.", "zero_of_the_shifts": "The blank only adds HfO₂ to HfO₂, which should shift nothing, yet its vacuum step lies 0.26 ± 0.05 V from that of the stack with no layer, for an unknown cause. So the zero of these shifts is unsure by about that much, and those from the blank were mostly more negative than the measured ones. This layer's mean shift is negative from the blank and positive from the stack with no layer, so the calculation doesn't show which way it moves a threshold.", "threshold_shift_of_all_cells_V": {"mean": -0.23, "standard_error": 0.068, "cells": 128, "mean_from_the_stack_with_no_layer": 0.035}, "r2SCAN": {"vacuum_step_hafnia_less_silica_eV": -1.417, "slab_gap_eV": 4.293, "highest_filled_state_shares": {"O": 0.96, "Si": 0.0, "Hf": 0.03, "Ta": 0.01, "Pm": 0.0}, "lowest_empty_state_shares": {"O": 0.37, "Si": 0.01, "Hf": 0.13, "Ta": 0.42, "Pm": 0.08}, "threshold_shift_V": 0.141, "largest_force_left_eV_per_angstrom": 0.223, "dopants": {"Pm": {"effective_coordination_number": 5.13, "oxygen_bond_angstrom": 2.325, "share_of_its_oxygens_on_Si": 0.18, "share_of_its_oxygens_on_Hf": 0.55}, "Ta": {"effective_coordination_number": 4.76, "oxygen_bond_angstrom": 1.912, "share_of_its_oxygens_on_Si": 0.27, "share_of_its_oxygens_on_Hf": 0.5}}, "Si_O_Si_bridges": 44, "oxygens_on_one_Si": 8, "O_O_bonds": 0}, "structure_from_the_learned_potentials": {"cell_angstrom": [10.5, 10.5, 30.0], "elements": "O O O O O O Si O Si Si Si O O O O O Si Si Si O O O O O O Si Si Si O O O Si O O O O Si O O O O Si O O O O Si Si O O Si Si O O Si O O O O O Si Si Si Si O O O Si O O O Si O O Hf O O Hf Hf Hf O O O Hf O O O O Hf O O O Hf O O Hf O O O O Hf O Hf O O Hf O O O O O O Hf Hf Hf O Hf Hf O O O Hf Hf O Hf O O O Hf O Hf O O O O O O O O Hf Hf O O Hf O O Ta O O Ta O Pm O Ta O Ta Ta O O O Pm O O O Ta O O O O O", "tags": "01000110010010111010110110011101111010000110111101110000110000011010101022221112112112212212212122211122122221112211111112221112121121212122221111111111111111111111111111", "positions_angstrom": [[2.609, 7.785, 8.375], [5.704, 4.982, 12.412], [5.663, 5.964, 8.592], [4.306, 8.141, 6.427], [8.296, 1.01, 6.264], [8.681, 8.581, 11.677], [9.151, 4.393, 11.485], [8.242, 5.737, 7.587], [5.286, 4.387, 8.526], [1.572, 4.469, 11.967], [10.488, 8.053, 6.541], [6.395, 3.799, 7.517], [2.734, 9.874, 14.818], [2.153, 3.563, 5.807], [5.532, 3.768, 10.037], [1.205, 9.843, 9.565], [3.052, 3.936, 14.326], [8.825, 5.439, 6.101], [1.27, 8.257, 9.18], [3.838, 4.085, 7.864], [5.135, 0.671, 10.567], [2.613, 8.698, 12.375], [0.274, 1.742, 6.097], [7.772, 3.559, 11.636], [7.152, 0.252, 12.262], [6.728, 1.001, 6.594], [0.624, 3.317, 6.341], [3.579, 9.293, 13.564], [7.653, 6.925, 9.898], [9.63, 4.093, 9.96], [6.477, 1.127, 8.222], [5.929, 0.079, 9.312], [2.074, 5.965, 12.376], [7.253, 9.815, 9.866], [5.576, 2.39, 12.4], [6.797, 8.0, 7.611], [0.576, 3.514, 9.484], [1.538, 8.068, 6.023], [9.853, 0.628, 8.292], [2.889, 5.972, 6.352], [6.051, 10.086, 6.17], [1.559, 7.486, 12.121], [0.838, 1.966, 9.912], [4.785, 4.361, 5.447], [3.381, 8.083, 17.207], [1.698, 4.321, 10.352], [5.61, 0.801, 12.116], [0.116, 0.542, 9.691], [9.567, 6.902, 5.803], [8.861, 5.931, 11.9], [8.159, 10.035, 11.198], [7.903, 7.166, 11.475], [9.976, 4.324, 5.771], [4.895, 9.647, 8.492], [7.15, 6.618, 8.404], [6.222, 2.207, 5.61], [1.606, 4.411, 14.996], [1.097, 7.486, 10.579], [7.487, 4.775, 5.338], [0.604, 3.731, 7.896], [3.409, 4.463, 6.33], [5.507, 8.925, 7.173], [6.265, 3.812, 5.896], [6.128, 3.694, 11.576], [0.357, 7.675, 13.177], [0.049, 7.833, 8.193], [0.014, 4.039, 12.369], [2.859, 7.511, 6.792], [6.621, 7.31, 12.445], [9.984, 9.557, 6.192], [9.511, 0.367, 10.869], [9.77, 0.587, 6.685], [8.895, 3.538, 22.648], [1.902, 8.788, 22.655], [7.146, 10.202, 23.133], [3.646, 1.142, 24.662], [0.161, 4.692, 21.033], [3.674, 0.722, 19.334], [1.925, 3.24, 20.583], [5.397, 2.289, 24.236], [0.794, 0.4, 16.998], [4.946, 2.246, 18.798], [3.651, 8.834, 24.613], [0.272, 0.667, 19.123], [5.878, 7.031, 17.897], [1.899, 6.067, 22.845], [7.148, 6.393, 24.657], [10.432, 7.44, 20.554], [7.147, 4.952, 23.132], [1.898, 3.539, 22.651], [6.454, 6.578, 15.269], [5.401, 3.536, 22.649], [3.647, 10.201, 23.137], [7.17, 7.428, 20.346], [8.897, 8.786, 22.651], [7.14, 5.709, 19.076], [0.149, 6.393, 24.66], [5.396, 0.815, 22.848], [7.148, 1.144, 24.658], [7.236, 9.947, 21.049], [0.151, 5.863, 19.335], [1.936, 6.876, 19.194], [8.897, 2.29, 24.233], [3.649, 3.584, 24.607], [8.572, 8.013, 15.263], [1.9, 7.538, 24.237], [1.898, 0.816, 22.847], [0.147, 1.144, 24.66], [3.65, 6.391, 24.658], [3.668, 2.075, 20.918], [1.96, 1.795, 19.087], [3.565, 4.587, 21.011], [0.148, 10.203, 23.136], [3.648, 4.952, 23.131], [8.848, 8.7, 20.557], [8.947, 9.964, 19.018], [5.23, 3.41, 20.512], [3.878, 6.548, 18.392], [7.129, 4.657, 20.928], [3.307, 5.015, 17.149], [5.29, 4.862, 19.008], [5.398, 7.539, 24.233], [1.898, 2.289, 24.235], [0.147, 8.834, 24.611], [5.526, 8.722, 20.597], [3.598, 9.849, 20.992], [0.186, 3.156, 16.97], [8.898, 0.813, 22.845], [1.95, 8.438, 20.505], [5.396, 8.787, 22.648], [7.235, 0.613, 18.769], [8.892, 2.654, 15.33], [5.398, 6.064, 22.843], [9.114, 1.936, 18.644], [7.145, 8.835, 24.608], [7.094, 9.51, 17.162], [7.148, 3.586, 24.609], [4.046, 7.457, 20.221], [0.145, 3.586, 24.606], [0.148, 4.954, 23.133], [8.898, 7.539, 24.236], [8.899, 6.066, 22.846], [0.259, 9.914, 20.906], [8.858, 3.173, 20.543], [10.127, 10.394, 14.209], [1.502, 4.35, 18.91], [2.384, 9.638, 16.774], [0.28, 5.952, 17.222], [7.292, 4.493, 17.134], [1.418, 4.599, 16.924], [0.862, 8.414, 16.049], [5.11, 3.285, 16.802], [4.167, 5.107, 14.44], [5.472, 6.415, 13.742], [3.601, 0.455, 17.246], [7.33, 7.777, 16.758], [10.212, 8.635, 14.663], [5.476, 10.111, 19.17], [8.954, 4.564, 19.028], [2.567, 3.499, 12.811], [0.581, 1.788, 15.054], [8.476, 7.085, 18.08], [0.077, 2.107, 20.7], [4.58, 10.453, 13.025], [8.586, 3.1, 17.067], [7.096, 1.839, 17.161], [4.413, 7.959, 13.973], [7.12, 2.125, 20.272], [3.447, 2.666, 15.219], [1.953, 9.681, 18.915]]}, "structure_after_r2SCAN": {"cell_angstrom": [10.5, 10.5, 30.0], "elements": "O O O O O O Si O Si Si Si O O O O O Si Si Si O O O O O O Si Si Si O O O Si O O O O Si O O O O Si O O O O Si Si O O Si Si O O Si O O O O O Si Si Si Si O O O Si O O O Si O O Hf O O Hf Hf Hf O O O Hf O O O O Hf O O O Hf O O Hf O O O O Hf O Hf O O Hf O O O O O O Hf Hf Hf O Hf Hf O O O Hf Hf O Hf O O O Hf O Hf O O O O O O O O Hf Hf O O Hf O O Ta O O Ta O Pm O Ta O Ta Ta O O O Pm O O O Ta O O O O O", "tags": "01000110010010111010110110011101111010000110111101110000110000011010101022221112112112212212212122211122122221112211111112221112121121212122221111111111111111111111111111", "positions_angstrom": [[2.609, 7.785, 8.375], [5.791, 4.934, 12.451], [5.663, 5.964, 8.592], [4.306, 8.141, 6.427], [8.296, 1.01, 6.264], [8.679, 8.559, 11.696], [9.205, 4.416, 11.488], [8.242, 5.737, 7.587], [5.286, 4.387, 8.526], [1.673, 4.46, 11.901], [10.488, 8.053, 6.541], [6.395, 3.799, 7.517], [2.663, 9.843, 14.706], [2.153, 3.563, 5.807], [5.573, 3.78, 10.033], [1.213, 9.846, 9.553], [3.287, 3.779, 14.183], [8.825, 5.439, 6.101], [1.269, 8.26, 9.172], [3.838, 4.085, 7.864], [5.152, 0.658, 10.556], [2.64, 8.695, 12.275], [0.274, 1.742, 6.097], [7.847, 3.536, 11.61], [7.161, 0.226, 12.259], [6.728, 1.001, 6.594], [0.624, 3.317, 6.341], [3.579, 9.296, 13.478], [7.677, 6.909, 9.888], [9.676, 4.158, 9.955], [6.477, 1.127, 8.222], [5.945, 0.067, 9.308], [2.169, 5.958, 12.291], [7.271, 9.802, 9.857], [5.644, 2.377, 12.354], [6.797, 8.0, 7.611], [0.594, 3.519, 9.479], [1.538, 8.068, 6.023], [9.853, 0.628, 8.292], [2.889, 5.972, 6.352], [6.051, 10.086, 6.17], [1.604, 7.46, 12.066], [0.815, 1.972, 9.929], [4.785, 4.361, 5.447], [3.354, 7.99, 17.055], [1.762, 4.309, 10.288], [5.63, 0.796, 12.1], [0.116, 0.538, 9.689], [9.567, 6.902, 5.803], [8.84, 5.928, 11.933], [8.167, 10.011, 11.198], [7.884, 7.152, 11.47], [9.976, 4.324, 5.771], [4.895, 9.647, 8.492], [7.15, 6.618, 8.404], [6.222, 2.207, 5.61], [1.81, 3.764, 14.999], [1.074, 7.466, 10.549], [7.487, 4.775, 5.338], [0.604, 3.731, 7.896], [3.409, 4.463, 6.33], [5.507, 8.925, 7.173], [6.265, 3.812, 5.896], [6.201, 3.679, 11.56], [0.424, 7.597, 13.147], [0.049, 7.833, 8.193], [0.104, 4.082, 12.34], [2.859, 7.511, 6.792], [6.557, 7.329, 12.365], [9.984, 9.557, 6.192], [9.525, 0.337, 10.875], [9.77, 0.587, 6.685], [8.9, 3.393, 22.509], [1.907, 8.644, 22.516], [7.15, 10.057, 22.994], [3.65, 0.998, 24.523], [0.153, 4.584, 20.87], [3.686, 0.628, 19.195], [1.936, 3.113, 20.465], [5.402, 2.145, 24.097], [0.782, 0.366, 16.873], [4.913, 2.178, 18.665], [3.655, 8.689, 24.474], [0.269, 0.57, 18.993], [5.888, 7.0, 17.835], [1.903, 5.922, 22.706], [7.153, 6.248, 24.518], [10.42, 7.314, 20.387], [7.152, 4.807, 22.992], [1.902, 3.394, 22.511], [6.388, 6.564, 15.235], [5.405, 3.391, 22.51], [3.651, 10.057, 22.997], [7.175, 7.328, 20.241], [8.902, 8.642, 22.512], [7.151, 5.636, 18.98], [0.153, 6.248, 24.52], [5.4, 0.67, 22.708], [7.152, 0.999, 24.518], [7.244, 9.834, 20.902], [0.149, 5.771, 19.155], [1.941, 6.753, 19.061], [8.901, 2.145, 24.094], [3.653, 3.44, 24.468], [8.539, 7.923, 15.149], [1.904, 7.393, 24.098], [1.902, 0.672, 22.708], [0.151, 1.0, 24.521], [3.654, 6.246, 24.519], [3.685, 1.955, 20.804], [1.962, 1.688, 18.977], [3.561, 4.474, 20.866], [0.152, 10.058, 22.996], [3.652, 4.807, 22.992], [8.861, 8.595, 20.418], [8.966, 9.875, 18.894], [5.234, 3.299, 20.37], [3.88, 6.467, 18.236], [7.159, 4.555, 20.792], [3.359, 4.871, 17.032], [5.318, 4.78, 18.877], [5.403, 7.394, 24.094], [1.902, 2.144, 24.096], [0.151, 8.69, 24.472], [5.528, 8.617, 20.454], [3.591, 9.729, 20.85], [0.139, 3.036, 16.897], [8.902, 0.669, 22.706], [1.948, 8.329, 20.361], [5.4, 8.642, 22.509], [7.253, 0.516, 18.651], [8.852, 2.612, 15.224], [5.403, 5.919, 22.704], [9.095, 1.842, 18.528], [7.149, 8.69, 24.468], [7.121, 9.449, 17.069], [7.152, 3.441, 24.47], [4.045, 7.364, 20.058], [0.149, 3.441, 24.467], [0.152, 4.809, 22.993], [8.903, 7.394, 24.097], [8.903, 5.921, 22.706], [0.261, 9.784, 20.782], [8.872, 3.065, 20.404], [10.089, 10.321, 14.111], [1.512, 4.223, 18.786], [2.355, 9.56, 16.647], [0.378, 5.803, 17.007], [7.3, 4.476, 16.998], [1.478, 4.397, 16.851], [0.774, 8.386, 16.004], [5.229, 3.305, 16.767], [4.002, 5.242, 14.296], [5.431, 6.417, 13.687], [3.575, 0.362, 17.133], [7.347, 7.71, 16.674], [10.178, 8.569, 14.572], [5.486, 10.036, 19.055], [8.962, 4.446, 18.855], [2.71, 3.473, 12.667], [0.407, 1.702, 15.006], [8.524, 6.996, 17.986], [0.075, 1.985, 20.575], [4.565, 10.479, 12.991], [8.574, 3.055, 16.978], [7.083, 1.819, 17.09], [4.426, 8.0, 13.931], [7.113, 2.033, 20.155], [4.171, 2.676, 14.901], [1.912, 9.564, 18.772]]}, "notes_on_the_results": {"known_limit": "Where our DFT code holds a lanthanide's 4f shell in the core, it uses pslibrary's PAW files with an added f projector. That projector was set by agreement with VASP, so a repeat in VASP isn't wholly independent. "}, "run_times": ["melt and quench of 2 cells with the learned potential PET-MAD, 64 runs (170 atoms): 2,063 to 6,745 s each on 4 vCPUs (AMD EPYC, Intel Xeon).", "r²SCAN relaxation in our DFT code, 128 runs (170 atoms): 132 to 729 s each on 16 vCPUs (AMD EPYC, Intel Xeon).", "HSE06 single point in our DFT code, 4 runs (170 atoms): 686 to 1,830 s each on 16 vCPUs (AMD EPYC, Intel Xeon)."]}